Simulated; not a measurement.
{"formula": "Sr2PdAgN", "space_group": "P4/mmm", "property": "magnetic ground state among collinear orders", "method": {"name": "r²SCAN", "program": "dft", "known_error": "On metals with no moment on V to Ni or in an f shell in our tests, it told rightly whether a magnet has a net moment or is an antiferromagnet in 4 of 7, gave moments to 7 of 18 that have no magnetic order, and made weak magnets' moments several times too large. Its competing phases and elements may have used any of our builds. Put on one zero, their energies agreed within 0.13 meV per atom in nine of ten, but about one magnetic run in fifty ended in another state."}, "notes": ["The moments are spins alone, and a site's is that within a sphere whose radius is about 0.4 of its atom's shortest bond."], "caution": "Some of these results are doubtful; see the notes after them.", "values": {"magnetic_order": "antiferromagnetic", "kind_of_order_is_decided_in_this_method": false, "net_moment_μB_per_formula_unit": 0.0, "site_moments_μB": {"Pd": [0.22, -0.22], "N": [0.24, -0.24]}, "list_of_orders": [{"order": "the ground state's order (spins opposed in all of the Pd–Pd pairs at 5.32 Å)", "energy_meV_per_magnetic_atom": -9.1}, {"order": "no moments", "energy_meV_per_magnetic_atom": 0}]}, "structure": {"cell": {"a": 5.309, "c": 3.99}, "sites": [["Sr", "2e", 0, 0.5, 0.5], ["Pd", "1a", 0, 0, 0], ["Ag", "1c", 0.5, 0.5, 0], ["N", "1b", 0, 0, 0.5]], "relaxed_in": "r²SCAN", "starting_structure": "a calculated one from the Alexandria database"}, "ground_state": {"method": "r²SCAN", "program": "dft", "energy_above_hull_meV_per_atom": 105}, "notes_on_the_results": {"notes": ["By their coarse meshes of k-points, the list's energies can be several meV off.", "The magnetic order is undecided, since the lowest states are too close to rank with confidence. The values are for one of them. Spins are parallel out to 3.99 Å, and opposed in all of the Pd–Pd pairs at 5.31 Å and in all at 6.64 Å. The spins form alternating (110) layers, 3.8 Å apart. The pairs that N bridges at over 140° are Pd–N–Pd at 3.99 Å (180°), all parallel. Only some starts reach its moments, and DFT often gives such a metal moments that the real one lacks, so this one's may not be real.", "This is the lowest state found from eight collinear starts. The list's distances and energies, per Pd, are from rougher runs with fewer k-points, on the structure relaxed from parallel spins. With the two compared states relaxed and with the full k-points, this state lies 3.9 meV per Pd below the state without moments."]}}